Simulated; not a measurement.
{"formula": "KGdO2", "space_group": "R-3m", "property": "electric field gradients and quadrupole couplings", "method": {"name": "r²SCAN", "program": "dft", "known_error": "In our tests on 74 crystals, none a known magnet or with a U, 83 quadrupole couplings lay typically 10% from the measured ones, but small ones can be far off, and in four salts with nearly degenerate d orbitals Fe's Mössbauer splittings were mostly 1.6 to 3 times too large."}, "notes": ["The gradients are for atoms at rest. Vzz is the tensor's principal value of largest size. A coupling is the size of eQVzz/h, for the isotope's tabulated quadrupole moment Q (Stone, IAEA, INDC(NDS)-0833, 2021).", "Spin–orbit coupling is left out, which can move the gradients at and beside Gd. In our tests it moved some heavy elements' by next to nothing, and Bi's in Bi₂Se₃ by over half.", "The gradient at Gd is less sure than the known error says: in our tests on three metals, Gd's was 0.4 to 1.6 times the measured one.", "The gradients are those of the magnetic state, whose order, uneven filling of the orbitals or slight distortion can give a site a gradient or an asymmetry that the structure's symmetry forbids. Where it makes a site's atoms differ, the largest is given. An NQR line leaves out the hyperfine field of that order, which would split it.", "The remaining notes are on the crystal's structure and ground state.", "The gap in r²SCAN is typically 20 to 30% too narrow, by our tests.", "r²SCAN can choose the wrong magnetic order, or give one to a crystal that really has none."], "structure": {"cell": {"a": 3.517, "c": 18.623}, "sites": [["K", "3a", 0, 0, 0], ["Gd", "3b", 0, 0, 0.5], ["O", "6c", 0, 0, 0.2296]], "relaxed_in": "r²SCAN", "starting_structure": "a calculated one from the Materials Project"}, "values": {"sites": {"K": {"Vzz_1e21_V_per_m2": -3.52, "asymmetry": 0.0, "Vzz_axis": "along c", "isotope": "39K", "quadrupole_coupling_size_MHz": 5.13, "highest_NQR_line_MHz": 2.57}, "Gd": {"Vzz_1e21_V_per_m2": 17.7, "asymmetry": 0.0, "isotope": "155Gd", "quadrupole_coupling_size_MHz": 543, "highest_NQR_line_MHz": 272}, "O": {"Vzz_1e21_V_per_m2": 0.41, "asymmetry": 0.03, "isotope": "17O", "quadrupole_coupling_size_MHz": 0.252, "highest_NQR_line_MHz": 0.076}}}, "ground_state": {"method": "r²SCAN", "program": "dft", "energy_above_hull_meV_per_atom": 0, "magnetic_order": "antiferromagnetic"}, "run_times": {"this_property": ["r²SCAN single point with electric field gradients (8 atoms, 392 k-points, spin-polarised): 25 s on 16 vCPUs (Intel Xeon)."]}}